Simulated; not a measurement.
{"material": "P-6m2 NbN(10-10) on Pm-3m RuAl(110)", "family": "joints between two conductors", "design": {"substrate": "RuAl", "film": "NbN P-6m2", "fit": 1}, "method": "One abrupt interface between two stoichiometric slabs in vacuum, at 0 K, with the film strained to the substrate. Indices are on the axes of each space group's standard setting. Each crystal was relaxed beforehand in r²SCAN+rVV10 in VASP. The learned potential PET-MAD ranked its faces and endings, and with D3 chose the arrangement, and but for magnetic metals and some other magnets set the film's thinning and inner displacements and each slab's far face, which DFT holds as they are. r²SCAN+rVV10 in our DFT code (PAW, 480 eV, dipole correction) relaxed up to 6 Å on each side of the interface, and the same atoms of each slab alone, for up to three pairs of endings. The values are those of the pair with the highest work of separation less the cost of its two cuts, which is the potential's less what the bare slabs gain in DFT.", "check_against_measurements": {"summary": "The works were compared with published values for 30 pairs. The 6 pairs of solid elements, whose values rest on estimated surface energies, were 0.27 J/m² off (root mean square), but the 24 of a metal on a carbide, nitride or boride, mostly measured as liquid drops and then raised by 28% (the median by which the solid metals' calculated surface energies exceed their liquids' measured surface tensions), were 1.3 J/m² too high on average, and their differences hardly beat predicting none (1.15 against 1.26 J/m²). The work functions of 41 faces, nearly all of elements, were 0.31 eV off, and 0.11 eV too low on average. Works between other compounds, and the distance, are unchecked. About a fifth of the library was added after this comparison: most of its magnets, ordered alloys and semimetals, every crystal of over 24 atoms, and those with Pr, Nd or a noble gas.", "properties": {"work of separation": {"bar": "missed, with an error in a change of 1.18 J/m², against a bar of 0.45 and 1.44 for predicting no change", "least_change_taken_as_resolved": "1.45 J/m²"}, "contact potential": {"bar": "missed, with an error in a change of 0.41 eV, against a bar of 0.30 and 0.82 for predicting no change", "least_change_taken_as_resolved": "0.45 eV"}}}, "warnings": ["Nothing tests how far the two crystals would react in time, or whether this interface could be grown. Other faces, endings or oxygen contents can give very different values."], "substrate": {"formula": "RuAl", "space_group": "Pm-3m", "lattice_lengths_A": [2.979, 2.979, 2.979], "face": "(110)", "cells_in_the_ending": 1, "outer_planes_before_relaxing": "RuAl, RuAl at 2.1 Å", "on_the_relaxed_bare_face": "each element's outermost atom lies at a depth of 0.0 Å for Al and 0.0 Å for Ru", "bare_work_function_eV": 4.81}, "film": {"formula": "NbN", "space_group": "P-6m2", "lattice_lengths_A": [2.948, 2.948, 2.873], "face": "(10-10)", "cells_in_the_ending": 1, "outer_planes_before_relaxing": "N, Nb at 0.9 Å, N at 2.6 Å", "on_the_relaxed_bare_face": "each element's outermost atom lies at a depth of 0.0 Å for N and 0.6 Å for Nb", "note": "The lattice lengths are the unstrained crystal's, and the bare levels the strained film's.", "bare_work_function_eV": 5.63}, "fit": "3 cells of NbN(10-10) on 2 of RuAl(110), with [1-210] along [001], in 25.1 Å² and 54 atoms; the film is strained by +1.0% and −2.2% in the plane and +0.3% along its normal", "values": {"work_of_separation_J_per_m2": 3.3, "shortest_distance_across_A": 1.98, "contact_potential_eV": 0.81}, "standard_errors": {}, "definitions": {"work_of_separation_J_per_m2": "The energy to part the interface into two relaxed slabs, with the film still strained.", "shortest_distance_across_A": "The shortest distance between an atom of the substrate and one of the film.", "contact_potential_eV": "The film's work function less the substrate's, on the bare faces that join."}, "search": ["the learned potential PET-MAD, with D3's dispersion, relaxed 32 placings, and has a work of separation of 3.38 J/m² for this one", "RuAl ends, before relaxing and in one cell of its face, in RuAl, RuAl at 2.1 Å", "NbN ends, before relaxing and in one cell of its face, in N, Nb at 0.9 Å, N at 2.6 Å"], "other_endings": [], "bonding": "shortest distance across 1.98 Å (N–Ru, the film's atom first); contacts within 1.17 times their covalent radii and 0.7 Å of both atoms' shortest: N–Ru 12.0 per nm² at 1.98–2.20 Å, Nb–Ru 4.0 per nm² at 2.79 Å, Nb–Al 8.0 per nm² at 2.91 Å", "structure": {"cell_A": [[2.979, 0.0, 0.0], [0.0, 8.425, 0.0], [0.0, 0.0, 38.4]], "symbols": "Ru Al Ru Al Ru Al Ru Al Ru Al Ru Al Ru Al Ru Al Ru Al Ru Al Ru Al Ru Al Nb N Nb N Nb N Nb N Nb N Nb N Nb N Nb N Nb N Nb N Nb N Nb N Nb N Nb N Nb N", "substrate_atoms": 24, "positions_from_the_learned_potential_A": [[0.0, 2.1, 7.55], [1.49, 8.42, 7.58], [0.0, 8.42, 9.65], [1.49, 2.1, 9.62], [0.0, 2.1, 11.72], [1.49, 8.42, 11.74], [0.01, 0.0, 13.83], [1.49, 2.11, 13.82], [0.0, 2.11, 15.93], [1.52, 0.0, 15.91], [0.02, 0.0, 18.09], [1.51, 2.11, 17.9], [0.0, 6.32, 7.55], [1.49, 4.21, 7.58], [0.0, 4.21, 9.65], [1.49, 6.31, 9.62], [0.0, 6.32, 11.72], [1.49, 4.21, 11.74], [2.97, 4.21, 13.83], [1.49, 6.32, 13.82], [0.0, 6.32, 15.92], [1.45, 4.21, 15.93], [2.8, 4.21, 18.12], [1.51, 6.32, 17.9], [0.93, 1.41, 30.85], [2.42, 2.81, 30.01], [2.42, 1.41, 28.32], [0.93, 2.81, 27.46], [0.93, 1.41, 25.75], [2.43, 2.81, 24.89], [2.43, 1.41, 23.19], [0.93, 2.82, 22.33], [0.92, 1.4, 20.61], [2.4, 2.81, 19.79], [0.93, 4.22, 30.85], [2.42, 5.62, 30.01], [2.42, 4.22, 28.32], [0.93, 5.62, 27.46], [0.93, 4.22, 25.75], [2.43, 5.62, 24.89], [2.42, 4.21, 23.18], [0.93, 5.61, 22.33], [0.93, 4.22, 20.59], [2.4, 5.62, 19.79], [0.93, 7.03, 30.85], [2.42, 0.0, 30.01], [2.42, 7.02, 28.32], [0.93, 0.0, 27.46], [0.93, 7.02, 25.75], [2.43, 0.0, 24.89], [2.43, 7.02, 23.19], [0.94, 0.0, 22.36], [0.92, 7.03, 20.61], [2.46, 0.0, 20.02]], "relaxed_positions_A": [[0.0, 2.1, 7.55], [1.49, 8.42, 7.58], [0.0, 8.42, 9.65], [1.49, 2.1, 9.62], [0.0, 2.1, 11.72], [1.49, 8.42, 11.74], [-0.01, -0.0, 13.84], [1.47, 2.1, 13.82], [-0.04, 2.11, 15.92], [1.47, -0.0, 15.96], [-0.05, -0.0, 18.16], [1.45, 2.13, 17.89], [0.0, 6.32, 7.55], [1.49, 4.21, 7.58], [0.0, 4.21, 9.65], [1.49, 6.31, 9.62], [0.0, 6.32, 11.72], [1.49, 4.21, 11.74], [2.96, 4.21, 13.86], [1.47, 6.32, 13.82], [-0.04, 6.32, 15.92], [1.43, 4.21, 16.0], [2.84, 4.21, 18.2], [1.45, 6.29, 17.89], [1.15, 1.41, 30.92], [2.64, 2.81, 30.07], [2.64, 1.4, 28.38], [1.15, 2.81, 27.52], [1.15, 1.4, 25.81], [2.64, 2.81, 24.96], [2.64, 1.41, 23.25], [1.15, 2.81, 22.38], [1.14, 1.4, 20.68], [2.63, 2.84, 19.91], [1.15, 4.22, 30.92], [2.64, 5.62, 30.07], [2.64, 4.21, 28.38], [1.15, 5.62, 27.52], [1.15, 4.21, 25.81], [2.64, 5.62, 24.96], [2.64, 4.21, 23.25], [1.15, 5.61, 22.38], [1.15, 4.21, 20.67], [2.63, 5.59, 19.91], [1.15, 7.02, 30.92], [2.64, -0.0, 30.07], [2.64, 7.02, 28.38], [1.15, 0.0, 27.52], [1.15, 7.02, 25.81], [2.64, -0.0, 24.96], [2.64, 7.02, 23.25], [1.15, -0.0, 22.42], [1.14, 7.03, 20.68], [2.66, -0.0, 20.12]], "largest_force_eV_per_A": 0.024}, "run_times": ["structure search with the learned potential PET-MAD and D3 (54 atoms): 68 s on 16 vCPUs (AMD EPYC).", "r²SCAN+rVV10 relaxation of a slab in our DFT code, 3 runs (24 to 54 atoms): 20 to 152 s each on 16 vCPUs (AMD EPYC, Intel Xeon).", "r²SCAN+rVV10 single point of a slab in our DFT code, 3 runs (24 to 54 atoms): 22 to 104 s each on 16 vCPUs (AMD EPYC, Intel Xeon)."]}